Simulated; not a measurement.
{"series": "Al(CH3CH(CH3)O)Cl2* → Al(CH3CH(CH3)O)Cl* + Cl*, on the clean faces of conductors", "what_changes": "the face", "about": "These values are gathered from the members' own records, and the series may have further members that aren't given here. A pair of members is compared in the methods that have both. The methods disagree on it if two put it in opposite orders, each by more than any stated margin, and it's otherwise too close to tell if one is within that margin. Signs are counted likewise. A percentage is null where the mean size is within the margin. Agreement between methods doesn't show that they're right.", "quantities": [{"quantity": "the reaction's energy, in eV", "methods_and_checks": ["Plane-wave PAW DFT. rev-vdW-DF2 made the structures and vibrations, from starts that learned potentials proposed, and r²SCAN+rVV10, optB88-vdW and RPBE are single points on those structures. optB88-vdW is close kin to rev-vdW-DF2, so their agreement shows little, and RPBE has no dispersion, so it binds large fragments too weakly. A star marks what is adsorbed. Each fragment is alone in its cell on a clean face, where a film that grows is crowded and rough. Energies are electronic, with no zero-point energy unless they say so. Against 9 binding energies of H, O and small molecules on Ru, Rh and Ir, derived from measurements, the mean absolute error was 0.33 eV (29% of the mean size) in rev-vdW-DF2, 0.49 (43%) in r²SCAN+rVV10, 0.33 (29%) in optB88-vdW and 0.29 (25%) in RPBE. In rev-vdW-DF2, all of them were too strong. RPBE's error is mostly that of NH₃ and two alkanes, which it binds too weakly or not at all. In rev-vdW-DF2, 7 differences between them of over 0.2 eV (0.61 on average) were 25% off, and 100% had the right sign. So rev-vdW-DF2 missed our pass mark (0.2 eV and 25%, with differences under 50% off and 85% right in sign). Trends between faces are barely tested. No measured case had a halogen, a precursor or a large ligand, or was on Mo or a compound. In all 26 whole reactions that were checked against tabulated enthalpies (of metal halides, carbonyls and RuO₄), all four methods put the way from the gaseous precursor to the film too far uphill, by a mean 1.6 to 1.9 eV a molecule (47% to 57% of the mean size). Their spread doesn't show this error, and how it's shared among the steps is unknown."], "members": [{"member": "Al₃Ti(110)", "rev-vdW-DF2": 0.3, "r²SCAN+rVV10": 0.32, "optB88-vdW": 0.33, "RPBE": 0.16}, {"member": "γ-TiAl(110)", "rev-vdW-DF2": 0.28, "r²SCAN+rVV10": 0.34, "optB88-vdW": 0.31, "RPBE": 0.22}], "agreement": {"margin": 0.05, "all methods but RPBE": {"on_each_member's_sign": {"agree": 2, "disagree": 0}, "on_each_pair's_order": {"agree": 0, "disagree": 0, "too_close_to_tell": 1}}, "all methods": {"on_each_member's_sign": {"agree": 2, "disagree": 0}, "on_each_pair's_order": {"agree": 0, "disagree": 0, "too_close_to_tell": 1}}, "r²SCAN+rVV10 against rev-vdW-DF2": {"on_each_member's_sign": {"agree": 2, "disagree": 0}, "on_each_pair's_order": {"agree": 0, "disagree": 0, "too_close_to_tell": 1}, "mean_difference": 0.04, "mean_absolute_difference_as_percent_of_the_mean_size": 13.8, "mean_absolute_difference_in_changes_between_members_as_percent_of_their_mean_size": null}, "optB88-vdW against rev-vdW-DF2": {"on_each_member's_sign": {"agree": 2, "disagree": 0}, "on_each_pair's_order": {"agree": 0, "disagree": 0, "too_close_to_tell": 1}, "mean_difference": 0.03, "mean_absolute_difference_as_percent_of_the_mean_size": 10.3, "mean_absolute_difference_in_changes_between_members_as_percent_of_their_mean_size": null}, "RPBE against rev-vdW-DF2": {"on_each_member's_sign": {"agree": 2, "disagree": 0}, "on_each_pair's_order": {"agree": 0, "disagree": 0, "too_close_to_tell": 1}, "mean_difference": -0.1, "mean_absolute_difference_as_percent_of_the_mean_size": 34.5, "mean_absolute_difference_in_changes_between_members_as_percent_of_their_mean_size": null}}}, {"quantity": "the barrier, as the rise from the reactants to the highest of them, the top and the products, in eV", "methods_and_checks": ["Plane-wave PAW DFT. rev-vdW-DF2 made the structures and vibrations, from starts that learned potentials proposed, and r²SCAN+rVV10, optB88-vdW and RPBE are single points on those structures. optB88-vdW is close kin to rev-vdW-DF2, so their agreement shows little, and RPBE has no dispersion, so it binds large fragments too weakly. A star marks what is adsorbed. Each fragment is alone in its cell on a clean face, where a film that grows is crowded and rough. Energies are electronic, with no zero-point energy unless they say so. Against 15 barriers of small molecules on Ru, Rh, Ir and NiAl, derived from measurements (three are those of functionals that match molecular beams, one of them RPBE), the mean absolute error was 0.41 eV (46% of the mean size) in rev-vdW-DF2, 0.50 (55%) in r²SCAN+rVV10, 0.35 (39%) in optB88-vdW and 0.16 (18%) in RPBE. On average rev-vdW-DF2 put the 7 from the gas 0.56 eV (77%) too low, the 5 splittings on the surface 0.29 eV (31%) too low and the 3 recombinations 0.28 eV (22%) too high. In rev-vdW-DF2, 29 differences between them of over 0.2 eV (0.87 on average) were 58% off, and 86% had the right sign. So rev-vdW-DF2 missed our pass mark (0.2 eV and 25%, with differences under 50% off and 85% right in sign). RPBE met it. Trends between faces are barely tested. No measured case had a halogen, a precursor or a large ligand, or was on Mo or a silicide. In all 26 whole reactions that were checked against tabulated enthalpies (of metal halides, carbonyls and RuO₄), all four methods put the way from the gaseous precursor to the film too far uphill, by a mean 1.6 to 1.9 eV a molecule (47% to 57% of the mean size). Their spread doesn't show this error, and how it's shared among the steps is unknown."], "members": [{"member": "Al₃Ti(110)", "rev-vdW-DF2": 0.3, "r²SCAN+rVV10": 0.32, "optB88-vdW": 0.33, "RPBE": 0.24}, {"member": "γ-TiAl(110)", "rev-vdW-DF2": 0.28, "r²SCAN+rVV10": 0.34, "optB88-vdW": 0.31, "RPBE": 0.28}], "agreement": {"margin": 0.05, "all methods but RPBE": {"on_each_member's_sign": {"agree": 2, "disagree": 0}, "on_each_pair's_order": {"agree": 0, "disagree": 0, "too_close_to_tell": 1}}, "all methods": {"on_each_member's_sign": {"agree": 2, "disagree": 0}, "on_each_pair's_order": {"agree": 0, "disagree": 0, "too_close_to_tell": 1}}, "r²SCAN+rVV10 against rev-vdW-DF2": {"on_each_member's_sign": {"agree": 2, "disagree": 0}, "on_each_pair's_order": {"agree": 0, "disagree": 0, "too_close_to_tell": 1}, "mean_difference": 0.04, "mean_absolute_difference_as_percent_of_the_mean_size": 13.8, "mean_absolute_difference_in_changes_between_members_as_percent_of_their_mean_size": null}, "optB88-vdW against rev-vdW-DF2": {"on_each_member's_sign": {"agree": 2, "disagree": 0}, "on_each_pair's_order": {"agree": 0, "disagree": 0, "too_close_to_tell": 1}, "mean_difference": 0.03, "mean_absolute_difference_as_percent_of_the_mean_size": 10.3, "mean_absolute_difference_in_changes_between_members_as_percent_of_their_mean_size": null}, "RPBE against rev-vdW-DF2": {"on_each_member's_sign": {"agree": 2, "disagree": 0}, "on_each_pair's_order": {"agree": 0, "disagree": 0, "too_close_to_tell": 1}, "mean_difference": -0.03, "mean_absolute_difference_as_percent_of_the_mean_size": 10.3, "mean_absolute_difference_in_changes_between_members_as_percent_of_their_mean_size": null}}}]}